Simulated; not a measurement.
{"formula": "PrCuPb", "space_group": "P6_3/mmc", "property": "orbital make-up of the electronic states", "method": {"name": "r²SCAN, with Löwdin's projections of the states", "program": "our DFT code", "known_error": "In our tests on 61 crystals, our DFT code and VASP agreed within 0.05 eV on a centre and 1 point on a share nine times in ten, but another choice of orbitals often changes a share by 10 to 60% of itself, and typically moves a centre by 0.1 eV, or by 0.3 for an early metal's d and 0.7 for a metal's p."}, "notes": ["Our DFT code projects the states on free atoms' orbitals, made orthogonal by Löwdin's method, and our own script averages over energy, so counts and shares are approximate.", "A shell's centre is the mean energy of the middle 80% of its filled states, over all its element's atoms, and its marks are the means around their 10% and 90% points. Its count includes its share of the bonds, so a formally empty shell has one too.", "Energies are from the Fermi level, and states are counted down to −12 eV, or −17 for Pr 5d, Pb 6s and Pb 6p. A shell may have gaps between its marks, so its centre is a mean and needn't be a level. Weight in a distant band can pull a mark far out, and the centre too.", "Densities of states are of both spins, and are converged to about 5%, except beside narrow peaks and in dips. Those at the Fermi level are averaged over about 0.1 eV, so beside a steep edge they take in its tail.", "The rest of the states lies in shells that aren't named, such as most elements' outer s, or in no orbital, as between the atoms. Most metals' empty p shells aren't projected on, so their neighbours' counts and shares take in part of that weight.", "The d shell of Pr is wide enough to take in part of the neighbours' states, so its weight in the filled states and at the Fermi level can be too high.", "These states are calculated without spin–orbit coupling, which would split Pb 6p.", "The remaining notes are on the crystal's structure and ground state.", "A real form can lie above another if it is made at high pressure or temperature. DFT can also misrank two forms, as r²SCAN puts rutile above anatase, and hcp Co above bcc.", "Pr is calculated as trivalent, with its 4f electrons held in the core, so their moment and levels are left out. Its PAW file is pslibrary's, regenerated with an added f projector that was set by agreement with VASP.", "The ground state's values with spin–orbit coupling are our DFT code's without it, plus the changes that VASP finds in r²SCAN, since our DFT code can't add it with our PAW files that hold 4f electrons in the core."], "values": {"filled_shells": {"Pr 5d": {"electrons_per_atom": 2.1, "centre_eV": -2.11, "lower_mark_eV": -6.6, "upper_mark_eV": -0.5}, "Cu 3d": {"electrons_per_atom": 9.8, "centre_eV": -3.01, "lower_mark_eV": -3.5, "upper_mark_eV": -2.4}, "Pb 6s": {"electrons_per_atom": 1.5, "centre_eV": -9.13, "lower_mark_eV": -9.6, "upper_mark_eV": -6.4}, "Pb 6p": {"electrons_per_atom": 3.3, "centre_eV": -2.21, "lower_mark_eV": -4.3, "upper_mark_eV": -0.7}}, "states_at_the_fermi_level_per_eV_per_atom": 0.24, "mean_states_per_eV_per_atom_in_ranges_from_the_fermi_level": {"−1.5 to 0 eV": 0.61, "−0.3 to 0 eV": 0.18, "0 to 0.3 eV": 0.45, "0 to 1.5 eV": 0.46}, "shares_at_the_fermi_level_percent": {"Pr 5d": 68, "Pb 6p": 15, "Cu 3d": 9, "Pb 6s": 1, "the rest": 7}, "states_at_the_fermi_level_per_eV_per_atom_of_its_element": {"Pr 5d": 0.49, "Cu 3d": 0.061, "Pb 6s": 0.005, "Pb 6p": 0.11}}, "structure": {"cell": {"a": 4.617, "c": 8.095}, "sites": [["Pr", "2a", 0, 0, 0], ["Cu", "2c", "1/3", "2/3", 0.25], ["Pb", "2d", "1/3", "2/3", 0.75]], "relaxed_in": "r²SCAN", "starting_structure": "a calculated one from the Materials Project"}, "ground_state": {"method": "r²SCAN", "program": "our DFT code", "energy_above_hull_meV_per_atom": 46, "magnetic_order_without_4f_moments": "none"}, "notes_on_the_results": {"notes": ["Within 1.5 eV of the Fermi level the density of states, per eV and atom and averaged over about 0.1 eV, is highest (1.26) at −0.80 eV. It stays above half of that from −1.23 to −0.63 eV. Within 1.5 eV of the Fermi level it is lowest (0.17) at −0.20 eV.", "The remaining notes are on the crystal's structure and ground state.", "The crystal lies 46 meV per atom above another structure of this formula, one from Alexandria in space group F-43m."]}, "run_times": {"this_property": ["Our DFT code, r²SCAN single point with density of states (6 atoms, 405 k-points, 2,312-point k-mesh for the density of states): 28 s on 4 vCPUs (AMD EPYC)."]}}